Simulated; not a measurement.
{"formula": "Gd3NbO7", "space_group": "Pnma", "property": "dielectric response", "method": {"name": "r²SCAN finite displacements for the vibrations and the Born charges, by forces and Berry phases, and HSE06 perturbation theory for the electronic permittivity, at 0 K, in its magnetic order", "program": "dft", "known_error": "In our tests of this method on magnetic insulators in which HSE06 gave a value, most of them with a U, the electronic permittivity was typically 5% from the measured one (12 crystals, whose mean errors reached 10%), and the static one typically 7% (15, many measured at room temperature, whose mean errors reached 21%)."}, "notes": ["The indices and the reflectance, at normal incidence, hold well below the gap and above the vibrations, and the polarisability is by Clausius and Mossotti's relation. A single permittivity is a mean over directions, and the single index and the reflectance follow from the mean electronic permittivity. The principal indices are listed lowest first, and the birefringence is their spread.", "Tensors have x along a and y in the plane of a and b, and a Born tensor is that of the atom at its site's listed position, with a row for each direction of the field. An element's sites are numbered in the structure's order.", "The listed frequencies are harmonic, at Γ and transverse, with each degenerate set given once. Stability away from Γ wasn't calculated.", "The remaining notes are on the crystal's structure and ground state.", "In a wide-gap oxide of Ti, V, Nb, Ta, Mo or W, the gap in r²SCAN is typically 0 to 15% below the measured edge of absorption, by our tests.", "r²SCAN can choose the wrong magnetic order, or give one to a crystal that really has none."], "caution": "Some of these results are doubtful; see the notes after them.", "values": {"static_permittivity": 26.3, "electronic_permittivity": 4.29, "ionic_permittivity": 22.0, "refractive_index": 2.07, "principal_refractive_indices": [2.057, 2.058, 2.095], "birefringence": 0.039, "reflectance_below_the_gap": 0.122, "electronic_polarisability_Å3_per_formula_unit": 18.8, "static_permittivity_tensor": [[26.8, 0, 0], [0, 29.2, 0], [0, 0, 22.9]], "electronic_permittivity_tensor": [[4.24, 0, 0], [0, 4.39, 0], [0, 0, 4.23]], "born_charges_e": [{"site": "Gd1", "mean": 3.87, "tensor": [[4.19, 0, 0.22], [0, 3.68, 0], [0.08, 0, 3.75]]}, {"site": "Gd2", "mean": 4.17, "tensor": [[3.9, 0.04, -0.06], [-0.02, 4.57, -0.09], [0.06, 0.02, 4.03]]}, {"site": "Nb", "mean": 6.85, "tensor": [[7.22, 0, -1.06], [0, 6.74, 0], [-0.02, 0, 6.58]]}, {"site": "O1", "mean": -2.92, "tensor": [[-5.28, 0, 0.2], [0, -1.86, 0], [0.12, 0, -1.63]]}, {"site": "O2", "mean": -2.71, "tensor": [[-2.26, 0.42, -0.25], [0.22, -2.9, 0.8], [-0.16, 0.81, -2.97]]}, {"site": "O3", "mean": -2.67, "tensor": [[-2.31, 0.53, -0.27], [0.36, -3.23, 1.44], [-0.19, 1.49, -2.47]]}, {"site": "O4", "mean": -2.69, "tensor": [[-2.4, 0.01, 0.24], [0.03, -2.72, 0.14], [0.35, -0.11, -2.94]]}], "infrared_active_frequencies_cm-1": [80, 89, 92, 93, 95, 106, 127, 131, 140, 146, 159, 170, 177, 180, 187, 211, 225, 236, 256, 267, 271, 277, 287, 307, 309, 321, 329, 337, 345, 365, 367, 397, 408, 440, 441, 448, 450, 478, 511, 528, 535, 537, 544, 602, 637, 637, 758, 872], "permittivity_that_each_adds": [0.72, 0.15, 0.0, 0.21, 0.0, 0.1, 0.24, 0.68, 1.84, 0.28, 1.69, 0.0, 1.27, 2.0, 0.04, 0.06, 0.13, 4.89, 0.01, 0.43, 1.87, 0.52, 0.76, 0.07, 0.4, 0.35, 0.06, 0.3, 0.01, 0.17, 1.55, 0.08, 0.01, 0.0, 0.03, 0.1, 0.06, 0.25, 0.01, 0.02, 0.0, 0.0, 0.08, 0.32, 0.2, 0.07, 0.0, 0.0], "other_optical_frequencies_cm-1": [27, 74, 78, 82, 84, 90, 91, 93, 98, 100, 100, 109, 111, 116, 120, 122, 126, 128, 130, 130, 149, 151, 153, 160, 162, 168, 177, 179, 196, 197, 220, 221, 236, 238, 257, 258, 263, 274, 279, 286, 294, 298, 302, 307, 313, 317, 319, 333, 333, 344, 347, 351, 359, 374, 375, 378, 388, 392, 399, 414, 415, 417, 445, 450, 458, 459, 472, 488, 514, 527, 536, 540, 542, 613, 614, 638, 682, 685, 731, 756, 877], "highest_polar_longitudinal_frequency_cm-1": 874}, "structure": {"cell": {"a": 7.479, "b": 10.679, "c": 7.543}, "sites": [["Gd", "4c", 0.0138, 0.25, 0.2066], ["Gd", "8d", 0.2495, 0.5227, 0.0399], ["Nb", "4c", 0.0037, 0.25, 0.7471], ["O", "4c", 0.2479, 0.25, 0.6652], ["O", "8d", 0.0376, 0.126, 0.9521], ["O", "8d", 0.0431, 0.6121, 0.4087], ["O", "8d", 0.2428, 0.6169, 0.7706]], "relaxed_in": "r²SCAN", "starting_structure": "a calculated one from the Materials Project"}, "ground_state": {"method": "r²SCAN", "program": "dft", "energy_above_hull_meV_per_atom": 6, "magnetic_order": "antiferromagnetic", "kind_of_order_is_decided_in_this_method": false}, "notes_on_the_results": {"notes": ["Those differ slightly, which adds to the error of any difference between the runs, and can by itself fail a check.", "Perturbation theory here doesn't take r²SCAN with spin, so the electronic permittivity is HSE06's, on the same structure. The field's k-mesh was a little too coarse. So HSE06's response is corrected by half of the change that PBEsol shows from that mesh to a converged one, since HSE06's electronic permittivity changed by about that share in our tests. Uncorrected, the mean electronic permittivity is 4.21.", "Of the 22.0 that the ions add to the mean permittivity, 4.89 comes from the vibration at 236 cm⁻¹ (kinetic energy 68% O, 19% Nb and 14% Gd), 2.00 from that at 180 cm⁻¹ (51% O, 37% Gd and 12% Nb) and 1.87 from that at 271 cm⁻¹ (90% O). The lowest vibration that adds 0.1 or more is at 80 cm⁻¹ (78% Gd and 15% Nb), and adds 0.72. The polar vibrations' mean frequency, weighted by what each adds and taken over inverse squares, is 182 cm⁻¹.", "The lowest optical vibration's kinetic energy is 52% O and 48% Gd, and the highest one's 99% O.", "The structure's symmetry forbids piezoelectricity.", "For comparison, the crystal was relaxed again and calculated wholly in PBEsol. Its volume there is 2.0% smaller. Its gap on the k-mesh is then 2.64 eV. That gives a mean electronic permittivity of 5.19 and a static one of 27.6, with the lowest vibration at 32 cm⁻¹. That relaxation, and any run in PBEsol with phonons or Berry phases, count in this record's times, but not in its values.", "The remaining notes are on the crystal's structure and ground state.", "The crystal lies 6 meV per atom above another structure of this formula, one from the Materials Project in space group C222_1.", "The magnetic order is undecided, since the lowest states are too close to rank with confidence.", "The gap depends on the order: in r²SCAN and on the same k-points, another state, with a net moment of 7.0 μB per formula unit, has a gap that is 0.12 eV narrower."]}, "run_times": {"this_property": ["r²SCAN finite-difference Γ-point phonons with their ground state (44 atoms, 3×3×3 k-mesh, spin-polarised): 78 min on 16 vCPUs (Intel Xeon).", "r²SCAN single point with Berry-phase polarisation, 37 runs (44 atoms, 3×3×3 k-mesh, spin-polarised): 45 s to 2.6 min each on 16 vCPUs (Intel Xeon), summing to 55 min.", "HSE06 single point (44 atoms, 4 k-points, spin-polarised): 53 s on 16 vCPUs (Intel Xeon).", "HSE06 DFPT permittivity and Born charges with their ground state (44 atoms, 4 k-points, spin-polarised): 50 min on 32 vCPUs (Intel Xeon).", "PBEsol single point, 3 runs (44 atoms, spin-polarised): from 17 s (3×3×3 k-mesh) to 54 s (72 k-points) on 16 vCPUs, summing to 1.8 min.", "PBEsol single point with band energies, 4 runs (44 atoms, 72 k-points, spin-polarised): from 37 s (bands at 5 k-points) to 84 s (bands at 56 k-points) on 16 vCPUs, summing to 4.5 min.", "PBEsol DFPT permittivity and Born charges with their ground state (44 atoms, 4 k-points, spin-polarised): 10 min on 16 vCPUs (Intel Xeon).", "PBEsol DFPT permittivity and Born charges with their ground state (44 atoms, 24 k-points, further k-points of its own for the field's response, spin-polarised): 6.8 min on 16 vCPUs (Intel Xeon).", "PBEsol relaxation (44 atoms, 3×3×3 k-mesh, spin-polarised, 7 steps): 48 s on 16 vCPUs (AMD EPYC).", "PBEsol DFPT Γ-point phonons, permittivity and Born charges with their ground state (44 atoms, 36 k-points, further k-points of its own for the field's response, spin-polarised): 41 min on 16 vCPUs (Intel Xeon).", "Together these used 80 vCPU-hours."]}}